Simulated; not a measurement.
{"formula": "Ga2SbAs", "space_group": "I-42d", "property": "Seebeck coefficient against doping and temperature", "of": {"carriers": "holes"}, "method": {"name": "Boltzmann equation at a constant relaxation time, on r²SCAN's bands with spin–orbit coupling and without rVV10", "program": "The DFT code and BoltzTraP2 26.3.1", "known_error": "In our tests on 18 doped crystals with gaps under 1 eV in r²SCAN, it missed 76 measured coefficients by 24 μV/K in the median, and nine in ten by under 100."}, "notes": ["BoltzTraP2 interpolated the bands from 182 k-points that symmetry leaves distinct, and misses further points near the edges by about 2 meV.", "The undoped values hang on the gap, and the coefficient above all on the assumption that electrons and holes have the same relaxation time. At 300 and 600 K they hold only for a perfect crystal, since a real one's defects can outnumber so few carriers. At 300 K the coefficient can be tens of μV/K off, since the sums count no state over 18 kT from the Fermi level.", "Each mass is that of one parabolic band with as many holes and the same conductivity or Seebeck coefficient. Those are of the holes alone, and count the undoped crystal's own among them.", "The values without an axis are for grains of all orientations side by side.", "While one sign of carrier conducts, the coefficient depends on how the relaxation time changes with energy, and not on its length. The second set of values has scattering in proportion to the density of states, which in doped crystals missed measurements by more, nearly always falling short, and sometimes had the wrong sign.", "Doping only moves the Fermi level in the static crystal's bands, which is crude at 10²¹ per cm³. Phonon drag and polarons are left out, and whether the crystal can be so doped or so heated isn't calculated.", "The remaining notes are on the crystal's structure and ground state.", "Without spin–orbit coupling, a narrow gap in r²SCAN+rVV10 of a compound of Sb, Te, Hg or Tl can be too wide as well as too narrow.", "With spin–orbit coupling a gap in r²SCAN+rVV10 is usually too narrow, so it needn't be nearer the real one than the gap without."], "caution": "Some of these results are doubtful; see the notes after them.", "structure": {"cell": {"a": 5.88, "c": 11.717}, "sites": [["Ga", "8d", 0.2749, 0.25, 0.125], ["Sb", "4a", 0, 0, 0], ["As", "4b", 0, 0, 0.5]], "relaxed_in": "r²SCAN+rVV10", "starting_structure": "a calculated one from the Alexandria database"}, "values": {"net_doping_per_cm3": [1e+18, 1e+19, 1e+20, 1e+21], "seebeck_coefficient_microvolt_per_K": {"300 K": [403, 219, 81, 31], "600 K": [511, 320, 152, 61], "900 K": [189, 382, 208, 88]}, "seebeck_coefficient_with_scattering_by_density_of_states_microvolt_per_K": {"300 K": [301, 143, 40, 12], "600 K": [317, 237, 86, 23], "900 K": [-339, 176, 127, 36]}, "seebeck_coefficient_by_axis_microvolt_per_K": {"a": {"300 K": [408, 220, 80, 32], "600 K": [511, 320, 151, 62], "900 K": [186, 382, 208, 90]}, "c": {"300 K": [393, 215, 83, 29], "600 K": [510, 320, 153, 58], "900 K": [194, 381, 208, 86]}}, "conductivity_over_relaxation_time_1e18_per_ohm_m_s": {"300 K": [0.081, 0.79, 7.1, 56], "600 K": [0.073, 0.72, 6.8, 56], "900 K": [0.11, 0.68, 6.4, 55]}, "conductivity_over_relaxation_time_by_axis_1e18_per_ohm_m_s": {"a": {"300 K": [0.079, 0.78, 7.0, 56], "600 K": [0.073, 0.72, 6.7, 56], "900 K": [0.11, 0.67, 6.4, 55]}, "c": {"300 K": [0.086, 0.8, 7.2, 56], "600 K": [0.075, 0.74, 6.9, 56], "900 K": [0.12, 0.69, 6.6, 55]}}, "undoped_seebeck_coefficient_microvolt_per_K": {"300 K": -740, "600 K": -373, "900 K": -280}, "undoped_seebeck_coefficient_with_scattering_by_density_of_states_microvolt_per_K": {"300 K": -922, "600 K": -454, "900 K": -310}, "undoped_seebeck_coefficient_by_axis_microvolt_per_K": {"a": {"300 K": -744, "600 K": -374, "900 K": -283}, "c": {"300 K": -733, "600 K": -371, "900 K": -274}}, "undoped_conductivity_over_relaxation_time_1e18_per_ohm_m_s": {"300 K": 1.7e-05, "600 K": 0.011, "900 K": 0.13}, "undoped_conductivity_over_relaxation_time_by_axis_1e18_per_ohm_m_s": {"a": {"300 K": 1.6e-05, "600 K": 0.011, "900 K": 0.13}, "c": {"300 K": 1.7e-05, "600 K": 0.011, "900 K": 0.13}}, "undoped_carriers_of_each_sign_per_cm3": {"300 K": 23000000000000.0, "600 K": 2.1e+16, "900 K": 4e+17}, "fermi_level_below_the_valence_band_top_eV": {"300 K": [-0.04, 0.02, 0.15, 0.46], "600 K": [-0.16, -0.04, 0.12, 0.45], "900 K": [-0.3, -0.12, 0.08, 0.44]}, "conductivity_mass_in_electron_masses": {"300 K": [0.35, 0.36, 0.4, 0.5], "600 K": [0.39, 0.39, 0.42, 0.51], "900 K": [0.42, 0.42, 0.44, 0.51]}, "seebeck_mass_in_electron_masses": {"300 K": [0.49, 0.52, 0.61, 1.0], "600 K": [0.59, 0.6, 0.67, 1.0], "900 K": [0.68, 0.69, 0.74, 1.0]}, "highest_power_factor_over_relaxation_time_1e10_W_per_m_K2_s": {"300 K": 5.5, "600 K": 21, "900 K": 43}, "doping_at_that_power_factor_per_cm3": {"300 K": 9e+20, "600 K": 1e+21, "900 K": 1e+21}, "seebeck_coefficient_at_that_power_factor_microvolt_per_K": {"300 K": 34, "600 K": 61, "900 K": 88}, "with_a_coefficient_of_at_least_100_microvolt_per_K": {"highest_power_factor_over_relaxation_time_1e10_W_per_m_K2_s": {"300 K": 4.8, "600 K": 18, "900 K": 42}, "doping_at_that_power_factor_per_cm3": {"300 K": 5e+19, "600 K": 3e+20, "900 K": 7e+20}, "seebeck_coefficient_at_that_power_factor_microvolt_per_K": {"300 K": 114, "600 K": 101, "900 K": 101}}, "gap_of_these_bands_eV": 0.55}, "ground_state": {"method": "r²SCAN+rVV10", "program": "dft", "energy_above_hull_meV_per_atom": 17, "magnetic_order": "none"}, "notes_on_the_results": {"notes": ["The undoped crystal's own electrons and holes change the coefficient by 10 μV/K or more up to 10¹⁸ per cm³ at 900 K, and the second set's often at heavier doping and lower temperature too. Those values hang on the gap, and on giving electrons and holes the same relaxation time. r²SCAN usually makes a gap too narrow. HSE06 gives these bands a gap of 0.97 eV.", "The bands have a gap of 0.55 eV, against a gap of 0.70 eV without spin–orbit coupling.", "Within 0.3 eV of their top, the valence bands have maxima at Γ (one valley) and at Γ (one valley, 0.03 eV lower).", "The highest power factor is sought among the dopings of 10¹⁷ to 10²¹ per cm³ that give the coefficient the carriers' own sign, and leave the Fermi level within 0.5 eV of the gap. At 600 and 900 K it is still rising at one of those limits. At 300, 600 and 900 K its coefficient is under 100 μV/K in size, so the carriers' own conduction of heat would leave a poor thermoelectric."]}, "run_times": {"this_property": ["r²SCAN single point, 2 runs (8 atoms): 12 s (200 k-points) and 13 s (75 k-points) on 4 vCPUs.", "r²SCAN single point with band energies, 2 runs (8 atoms, 147 k-points): 14 s (bands at 70 k-points) and 15 s (bands at 3 k-points) on 4 vCPUs (Intel Xeon).", "r²SCAN+SOC single point with band energies, 4 runs (8 atoms, 5×5×5 k-mesh): from 14 s (bands at 16 k-points) to 33 s (bands at 85 k-points) on 16 vCPUs (AMD EPYC), summing to 94 s.", "BoltzTraP2, band interpolation and Boltzmann transport (8 atoms, 18 bands, 182 irreducible k-points): 12 s on 4 vCPUs (AMD EPYC).", "BoltzTraP2, band interpolation and search for valleys (8 atoms, 18 bands, 182 irreducible k-points): 9 s on 4 vCPUs (AMD EPYC).", "Together these used 30 vCPU-minutes."]}}